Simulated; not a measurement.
{"formula": "TiAg3Zn12", "space_group": "P4/mmm", "property": "plasma frequency and Fermi velocity", "method": {"name": "r²SCAN", "program": "The DFT code and BoltzTraP2 26.3.1", "known_error": "In our tests on 28 metals, its plasma frequencies missed the measured ones by 13% in the median and were mostly too high, most of all in the magnets Fe and FeSn, at 1.7 and 2.6 times the measured."}, "notes": ["BoltzTraP2 interpolated the bands from 598 irreducible k-points. The sums over the Fermi surface are at 300 K, without spin–orbit coupling. The plasma frequency is Drude's, unscreened. All electrons are taken to have one mean free path λ, which isn't calculated. Correlations that make electrons heavier are left out."], "values": {"plasma_frequency_eV": 5.26, "rms_fermi_velocity_1e5_m_per_s": 7.38, "resistivity_times_mean_free_path_1e-16_ohm_m2": 14.5, "lowest_plasma_frequency_eV": 2.99, "highest_plasma_frequency_eV": 6.09, "resistivity_times_mean_free_path_along_best_axis_1e-16_ohm_m2": 11.2, "resistivity_times_mean_free_path_along_worst_axis_1e-16_ohm_m2": 34.9}, "structure": {"cell": {"a": 4.029, "c": 14.582}, "sites": [["Ti", "1a", 0, 0, 0], ["Ag", "1b", 0, 0, 0.5], ["Ag", "2g", 0, 0, 0.2464], ["Zn", "1c", 0.5, 0.5, 0], ["Zn", "1d", 0.5, 0.5, 0.5], ["Zn", "2h", 0.5, 0.5, 0.2548], ["Zn", "4i", 0, 0.5, 0.1239], ["Zn", "4i", 0, 0.5, 0.3749]], "relaxed_in": "r²SCAN", "starting_structure": "a calculated one from the Alexandria database"}, "ground_state": {"method": "r²SCAN", "program": "dft", "energy_above_hull_meV_per_atom": 32, "magnetic_order": "none"}, "notes_on_the_results": {"notes": ["The plasma frequency is 6.09 eV in the ab plane and 2.99 along c, with a root mean square of 5.26. On their own k-mesh, these sums have 0.29 states per eV and atom at the Fermi level.", "The resistivity times λ is 11.2 × 10⁻¹⁶ Ω m² in the ab plane and 34.9 along c, with a harmonic mean of 14.5."]}, "run_times": {"this_property": ["r²SCAN single point with band energies, 7 runs (16 atoms, 196 k-points): from 11 s (bands at 45 k-points) to 47 s (bands at 320 k-points) on 16 vCPUs (AMD EPYC), summing to 3.4 min.", "BoltzTraP2, band interpolation and Boltzmann transport, 4 runs (16 atoms): from 7 s (7 bands, 45 irreducible k-points) to 13 s (9 bands, 598 irreducible k-points) on 4 vCPUs (AMD EPYC), summing to 36 s.", "Together these used 56 vCPU-minutes."]}}